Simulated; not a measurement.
{"formula": "Na4Al3Si3O12I", "space_group": "P-43n", "property": "band gap", "method": {"name": "HSE06, without phonons or spin–orbit coupling, but for the values that name the coupling", "program": "dft"}, "notes": ["The change that spin–orbit coupling makes to the gap is from HSE06 made self-consistent with it."], "caution": "The crystal's structure or ground state is in some doubt; see the notes after the results.", "values": {"band_gap_eV": 5.47, "gap_type": "direct", "valence_top_at": "Γ", "conduction_bottom_at": "Γ", "least_direct_gap_eV": 5.47, "band_gap_with_spin_orbit_eV": 5.18, "least_direct_gap_with_spin_orbit_eV": 5.18}, "structure": {"cell": {"a": 9.007}, "sites": [["Na", "8e", 0.199, 0.199, 0.199], ["Al", "6c", 0.25, 0.5, 0], ["Si", "6d", 0.25, 0, 0.5], ["O", "24i", 0.0519, 0.3584, 0.6514], ["I", "2a", 0, 0, 0]], "relaxed_in": "r²SCAN", "starting_structure": "a measured one from the Crystallography Open Database"}, "ground_state": {"method": "r²SCAN", "program": "dft", "energy_above_hull_meV_per_atom": 0, "band_gap_eV": 4.84, "band_gap_with_spin_orbit_eV": 4.58, "magnetic_order": "none"}, "notes_on_the_results": {"notes": ["The remaining notes are on the crystal's structure and ground state.", "The ground state's band edges weren't searched for again with spin–orbit coupling, so its gap with that may be too wide."], "on_the_method": {"known_error": "In our tests on crystals other than halides to which it gave 4 to 6 eV, HSE06 missed 14 measured band gaps by 0.4 eV on average, nearly always too narrow, and 28 edges of absorption by as much, either way."}}, "run_times": {"this_property": ["HSE06 single point (46 atoms, 2×2×2 k-mesh): 65 s on 16 vCPUs (AMD EPYC).", "HSE06+SOC single point (46 atoms, 2×2×2 k-mesh): 9.7 min on 32 vCPUs (AMD EPYC).", "Together these used 5.5 vCPU-hours."]}}